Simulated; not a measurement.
{"formula": "Ho3Pd4Ge4", "space_group": "Immm", "property": "electric field gradients and quadrupole couplings", "method": {"name": "r²SCAN", "program": "our DFT code", "known_error": "In our tests on 74 crystals, 83 quadrupole couplings of various elements lay typically 10% from the measured ones, and within 25% four times in five, though small ones can be far off."}, "notes": ["The gradients are for atoms at rest. Vzz is the tensor's principal value of largest size. A coupling is the size of eQVzz/h, for the isotope's tabulated quadrupole moment Q (Stone, IAEA, INDC(NDS)-0833, 2021). A site's number counts its element's sites in the structure's order.", "The gradient at Pd is what is left of large parts that cancel. In our repeats of gradients over 0.3 × 10²¹ V/m² that passed our other checks, our DFT code's and VASP's sizes differed by over a quarter at 3 of 36 sites of Pd and 12 of 55 of Pt.", "In our tests on five metals of lanthanides with 4f in the core, each relaxed in both codes, our DFT code's and VASP's gradients at atoms other than the lanthanide and Pt differed by up to a quarter, and small ones and their asymmetries by more.", "Any hyperfine field from the 4f moments of Ho is left out.", "The remaining notes are on the crystal's structure and ground state.", "Ho is calculated as trivalent, with its 4f electrons held in the core, so their moment and levels are left out. Its PAW file is pslibrary's, regenerated with an added f projector that was set by agreement with VASP."], "caution": "Some of these results are doubtful; see the notes after them.", "values": {"sites": {"Ho1": {"Vzz_1e21_V_per_m2": null}, "Ho2": {"Vzz_1e21_V_per_m2": null}, "Pd": {"Vzz_1e21_V_per_m2": -4.35, "asymmetry": 0.22, "isotope": "105Pd", "quadrupole_coupling_size_MHz": 69.4, "highest_NQR_line_MHz": 20.6}, "Ge1": {"Vzz_1e21_V_per_m2": 10.6, "asymmetry": 0.41, "Vzz_axis": "along b (towards a neighbouring Ge)", "isotope": "73Ge", "quadrupole_coupling_size_MHz": 50.2, "highest_NQR_line_MHz": 8.25}, "Ge2": {"Vzz_1e21_V_per_m2": -3.89, "asymmetry": 0.88, "Vzz_axis": "along a", "isotope": "73Ge", "quadrupole_coupling_size_MHz": 18.4, "highest_NQR_line_MHz": 2.87}}}, "structure": {"cell": {"a": 4.142, "b": 7.043, "c": 13.866}, "sites": [["Ho", "2a", 0, 0, 0], ["Ho", "4j", 0.5, 0, 0.3736], ["Pd", "8l", 0, 0.2987, 0.3242], ["Ge", "4h", 0, 0.1876, 0.5], ["Ge", "4i", 0, 0, 0.2177]], "relaxed_in": "r²SCAN", "starting_structure": "a measured one from the Crystallography Open Database"}, "ground_state": {"method": "r²SCAN", "program": "our DFT code", "energy_above_hull_meV_per_atom": 0, "magnetic_order_without_4f_moments": "none"}, "notes_on_the_results": {"notes": ["In 10²¹ V/m², Vzz comes out as +3.04 (asymmetry 0.54) at Ho1 and +4.04 (asymmetry 0.17) at Ho2. That isn't given as a value, since the 4f electrons are frozen as a round shell, which leaves out their own gradient.", "By Löwdin's projections, Ge1's p orbital along the axis of Vzz holds 0.89 electrons, and the two across it 1.13 each on average; Ge2's p orbital along the axis of Vzz holds 1.07 electrons, and the two across it 1.00 each on average. These counts move charge from anions to cations, so they compare only between sites with like neighbours, and to about 0.03 electron. In our tests such counts followed large changes of a gradient, but not always those of about 10%.", "At Pd, a coarser mesh of k-points may change the gradient by up to a quarter, or by 0.04 × 10²¹ V/m² where it is small.", "Where the asymmetry is near 1, Vzz's sign and axis say little."]}, "run_times": {"this_property": ["Our DFT code, r²SCAN single point with electric field gradients (11 atoms, 1,024 k-points): 20 s on 16 vCPUs (AMD EPYC).", "Our DFT code, r²SCAN single point with electric field gradients (11 atoms, 432 k-points): 24 s on 4 vCPUs (AMD EPYC).", "Our DFT code, r²SCAN single point (11 atoms, 432 k-points): 39 s on 4 vCPUs (AMD EPYC).", "Together these used 9.5 vCPU-minutes."]}}